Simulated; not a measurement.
{"formula": "Mn2Pu5S12", "space_group": "C2/m", "property": "relaxed structure and formation energy", "method": {"name": "r²SCAN", "program": "dft", "known_error": "On compounds of Pa to Cm in our tests, with or without rVV10, it missed over 50 measured formation enthalpies by 0.07 to 0.08 eV per atom and 147 volumes by 2.2% on average."}, "notes": ["A learned potential took the relaxation's first steps, and DFT finished it. No distortion of lower symmetry was looked for, except any that an order of spins or orbitals brings, so the crystal may be unstable against one.", "The values with spin–orbit coupling rest on a further run, with no atom moved and the spins started along c. All the others leave it out. With Pa to Cm we haven't tested the coupling's effect on the formation energy against measurement, and it can differ much between functionals and between programs.", "The hull is built from a list of measured and predicted phases of these elements, in the same method. Most of those were relaxed by a learned potential and then loosely by DFT, which in a few left the potential's cell as it was.", "In our tests the cohesive energies of 22 transition metals missed by 0.4 eV per atom on average, and a compound carries its elements' errors in proportion.", "In our tests the cohesive energies of Th to Cm missed by up to 1 eV per atom.", "The density takes Pu's mass number as 244.", "The states at the Fermi level are averaged over about 0.1 eV.", "A label such as Pu1 counts that element's sites, in the structure's order.", "Our list of phases has no other structure of this formula, so none was compared.", "A partly filled 5f shell has several states in r²SCAN, and a calculation can end in one that is up to 0.1 eV per atom above the lowest, with another gap and another ranking of the magnetic orders.", "The moments on plutonium are the spins alone, without the orbital moment, which opposes the spin and is usually as large or larger. The real moments on plutonium, and their order, may be quite different, or they may vanish. With five 5f electrons plutonium's real moment is about 1 μB at most, and with six it is zero, so a larger spin here doesn't mean a larger real moment.", "Plutonium has no stable isotope, so this crystal is radioactive.", "r²SCAN puts the filled 5f levels of plutonium too high and the empty ones too low, which can close a gap, and then makes its magnetic order unreliable.", "Without a U, r²SCAN can turn an insulating sulfide or selenide with moments into a metal, as r²SCAN did GaV₄S₈ in our tests, though most such metals had no gap in HSE06 either.", "r²SCAN can give a metal moments that are too large, or that the real one lacks, and can choose the wrong order."], "caution": "Some of these results are doubtful; see the notes after them.", "structure": {"cell": {"a": 15.118, "b": 6.983, "c": 8.61, "beta": 107.01}, "sites": [["Mn", "4g", 0, 0.2454, 0], ["Pu", "2c", 0, 0, 0.5], ["Pu", "4i", 0.3069, 0, 0.6483], ["Pu", "4i", 0.313, 0, 0.1587], ["S", "4i", 0.0001, 0, 0.188], ["S", "4i", 0.4982, 0, 0.8061], ["S", "8j", 0.1519, 0.2491, 0.576], ["S", "8j", 0.1652, 0.2568, 0.0844]], "relaxed_in": "r²SCAN", "before_relaxation": {"source": "a calculated one from the Alexandria database", "left_out_as_compressed": true, "compared_with": "the relaxed cell, which is over 3% larger"}}, "values": {"formation_energy_eV_per_atom": -1.667, "energy_above_hull_meV_per_atom": 18, "cohesive_energy_eV_per_atom": 4.73, "band_gap_eV": 0.0, "states_at_fermi_level_per_eV_per_atom": 0.52, "unenhanced_sommerfeld_coefficient_mJ_per_K2_per_mol_of_atoms": 1.23, "density_g_per_cm3": 6.55, "volume_Å3_per_atom": 22.87, "magnetic_order": "ferromagnetic", "kind_of_order_is_decided_in_this_method": true, "net_moment_μB_per_formula_unit": 30.0, "formation_energy_with_spin_orbit_eV_per_atom": -1.664, "band_gap_with_spin_orbit_eV": 0.0, "states_at_fermi_level_with_spin_orbit_per_eV_per_atom": 0.7, "dimensions_of_bonding": 3, "is_polar": false, "nearest_neighbours_Å": {"Mn–S": 2.36, "Pu–S": 2.69}, "neighbours": {"Mn": "6 S (2 at 2.36, 2 at 2.39 and 2 at 2.43 Å) [MnS₆ octahedron, angles 86 to 94°]", "Pu1": "6 S (2 at 2.69 and 4 at 2.80 Å) [PuS₆ octahedron, angles 77 to 103°]", "Pu2 and Pu3": "7 S at 2.78 to 2.84 Å", "S1": "2 Mn at 2.36 Å (93° apart) and 1 Pu at 2.69 Å", "S2": "2 Mn at 2.43 Å (94° apart) and 2 Pu at 2.78 and 2.81 Å", "S3": "4 Pu (2 at 2.80, 1 at 2.81 and 1 at 2.84 Å)", "S4": "1 Mn at 2.39 Å and 3 Pu at 2.79 Å"}, "shortest_distances_of_other_pairs_Å": {"Mn–Mn": 3.43, "Mn–Pu": 3.91}, "lowest_mixture_of_other_formulas": [{"formula": "Pu3S5", "space_group": "Pnma", "share_of_atoms": 0.702, "formation_energy_eV_per_atom": -2.052, "structure_is_by_analogy": true}, {"formula": "MnS2", "space_group": "P-3m1", "share_of_atoms": 0.263, "formation_energy_eV_per_atom": -0.782, "structure_is_by_analogy": true}, {"formula": "MnS", "space_group": "F-43m", "share_of_atoms": 0.035, "formation_energy_eV_per_atom": -1.12, "structure_is_from": "the Materials Project"}], "energy_above_that_mixture_meV_per_atom": 18}, "notes_on_the_results": {"notes": ["Through its 6 S, Mn shares edges with 2 Mn and 4 Pu, and corners with 4 Pu. Through its 6 S, Pu1 shares edges with 2 Pu, and corners with 4 Mn and 8 Pu (Pu–S–Pu 122 to 124°). Through its 7 S, Pu2 shares edges with 2 Mn and 7 Pu, and corners with 3 Pu. Through its 7 S, Pu3 shares edges with 2 Mn and 6 Pu, and corners with 2 Mn and 3 Pu.", "The formation energy is relative to antiferromagnetic δ-Mn (lower in r²SCAN than its usual form), distorted δ-Pu (not its usual form, antiferromagnetic in r²SCAN, unlike the real metal) and orthorhombic S₈.", "The MnS in the mixture lies 45 meV per atom below its usual form, which is in space group Fm-3m (COD 9008675).", "Spin–orbit coupling's change in the states at the Fermi level is so large that it may come from a sharp peak in the density of states, and is then unreliable."]}, "run_times": {"relaxation_and_ground_state": ["The learned potential PET-OMat, first guess at the structure, which DFT may not use (19 atoms): 13 s on 4 vCPUs (AMD EPYC).", "r²SCAN single point (19 atoms, 30 k-points, spin-polarised): 14 min on 4 vCPUs (Intel Xeon).", "r²SCAN single point, 38 runs (spin-polarised): from 82 s (19 atoms, 120 k-points, light settings) to 79 min (38 atoms, 60 k-points, light settings) on 16 vCPUs, summing to 6.2 h.", "r²SCAN single point, 6 runs (38 atoms, spin-polarised): from 7.7 min to 25 min (both of those: 60 k-points, light settings) on 32 vCPUs (Intel Xeon), summing to 85 min.", "r²SCAN relaxation (19 atoms, 120 k-points, spin-polarised, 8 steps): 9.6 min on 16 vCPUs (Intel Xeon).", "r²SCAN relaxation (38 atoms, 60 k-points, spin-polarised, 6 steps): 50 min on 32 vCPUs (AMD EPYC).", "r²SCAN relaxation, with its SCF unconverged (38 atoms, 60 k-points, spin-polarised): 7.6 min on 16 vCPUs (Intel Xeon).", "r²SCAN single point with band energies, 3 runs (19 atoms, 240 k-points, spin-polarised): from 3.3 min (bands at 31 k-points) to 12 min (bands at 15 k-points) on 16 vCPUs (Intel Xeon), summing to 21 min.", "r²SCAN single point with density of states (19 atoms, 48 k-points, 384-point k-mesh for the density of states, spin-polarised): 2.0 min on 16 vCPUs (Intel Xeon).", "r²SCAN+SOC single point with density of states (19 atoms, 48 k-points, 384-point k-mesh for the density of states): 12 min on 16 vCPUs (Intel Xeon).", "Together these used 186 vCPU-hours."]}}